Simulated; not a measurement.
{"formula": "AlN", "space_group": "P6_3mc", "property": "the elastic constants, and the bulk, shear and Young's moduli", "method": {"name": "small strains, starting from the crystal as relaxed in MS2", "program": "VASP 6.6.1", "run_in": "MS2", "as_run": ["VASP strained the relaxed crystal, in MS2."], "in_general": "The cell is strained slightly along each independent direction, its atoms are relaxed, and the elastic constants are read from the stresses, in the ground state's own method and magnetic order. The moduli are Hill's means for a dense polycrystal at 0 K. They say how a perfect crystal gives at first, and nothing of when it yields or breaks. Our DFT code, VASP or ABINIT gives the forces and stresses, and our own scripts fit the constants to them. Outside our DFT code they also relax the atoms, and they correct VASP's stress for its cutoff."}, "notes": ["VASP strained the relaxed crystal, in MS2."], "values": {"bulk_modulus_in_GPa": 210, "shear_modulus_in_GPa": 128, "Young's_modulus_in_GPa": 320}, "structure": {"cell": {"a": 3.103, "c": 4.974}, "sites": [["Al", "2b", "1/3", "2/3", 0], ["N", "2b", "1/3", "2/3", 0.3815]], "relaxed_in": "MS2", "starting_structure": "a measured one from the Crystallography Open Database"}, "notes_on_the_results": {"notes": ["Elastic constants in GPa (atoms relaxed under strains of about 1%, x along a and y in the plane of a and b): C₁₁ = 402, C₁₂ = 139, C₁₃ = 107, C₃₃ = 380, C₄₄ = 118.", "A polycrystal, by Hill's mean: bulk modulus 210 GPa, shear modulus 128 GPa, Young's modulus 320 GPa, Poisson's ratio 0.25."]}, "run_times": {"this_calculation": ["The learned potential PET-OMat, finite-difference Hessian to precondition DFT's relaxation, 4 runs (4 atoms): 9 to 11 s each on 4 vCPUs (Intel Xeon), summing to 39 s.", "VASP, MS2 relaxation in a fixed cell for the elastic constants, 4 runs (4 atoms, 600 k-points): from 60 s (3 steps) to 79 s (2 steps) on 4 vCPUs (AMD EPYC), summing to 4.6 min.", "Together these used 21 vCPU-minutes."]}}